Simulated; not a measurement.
{"formula": "K4CuMg3F12", "space_group": "Im-3m", "property": "refractive index and optical absorption", "method": {"name": "r²SCAN by independent particles, moved to HSE06's gap, without excitons, local fields, phonons or spin–orbit coupling", "program": "dft", "known_error": "We have no test on magnets, and in our tests on 54 other crystals with direct gaps over 1.2 eV, it missed the refractive index measured below the gap by 3% on average."}, "notes": ["The onsets share the error of HSE06's gap. In our tests on 44 magnetic insulators of 3d metals, HSE06 missed the measured gap, mostly an edge of absorption, by 0.7 eV on average, and was usually too wide.", "The remaining notes are on the crystal's structure and ground state.", "r²SCAN can choose the wrong magnetic order, or give one to a crystal that really has none."], "caution": "Some of these results are doubtful; see the notes after them.", "values": {"refractive_index_at_long_wavelengths": 1.4, "electronic_permittivity": 1.96, "refractive_index_at_589_nm": 1.4, "abbe_number": 140, "onset_of_direct_absorption_at_1_per_μm_eV": 7.39, "onset_above_band_gap_eV": 2.91, "onset_of_direct_absorption_at_10_per_μm_eV": 9.12, "direct_absorption_at_589_nm_per_μm": 0, "efficiency_of_an_ideal_solar_cell_0.5_μm_thick_by_direct_absorption_percent": 0.0}, "structure": {"cell": {"a": 7.991}, "sites": [["K", "8c", 0.25, 0.25, 0.25], ["Cu", "2a", 0, 0, 0], ["Mg", "6b", 0, 0.5, 0.5], ["F", "12d", 0.25, 0, 0.5], ["F", "12e", 0.2523, 0, 0]], "relaxed_in": "r²SCAN", "starting_structure": "a calculated one from the Alexandria database"}, "ground_state": {"method": "r²SCAN", "program": "dft", "energy_above_hull_meV_per_atom": 14, "magnetic_order": "ferromagnetic", "kind_of_order_is_decided_in_this_method": false}, "notes_on_the_results": {"notes": ["Every transition is moved up by 3.39 eV, which makes the least direct gap 4.51 eV, as in HSE06. The band gap in HSE06 is 4.48 eV, and without phonons nothing is absorbed between the two. The calculated cell is nearly 4 copies of a smaller one, whose bands it folds together, so the least direct gap here may be an indirect gap of that smaller cell.", "The transition across r²SCAN's least direct gap, at N in this cell's folded zone, is forbidden or nearly so: its Kane energy 2|p|²/m is under 0.01 eV. No transition at that point up to 3.0 eV higher has a mean Kane energy of 1 eV.", "Direct absorption that is under 1 per μm, but can still matter in a thick piece, begins at the least direct gap of 4.51 eV.", "The polarisations' onsets lie close together: their spread, from where one reaches 1 per μm to where all do, is 0.04 eV.", "Up to 12 eV, the mean ε₂, smoothed by 0.1 eV, has peaks of 0.28 at 7.6 eV, 0.32 at 9.2 eV and 0.30 at 9.8 eV.", "The shift exceeds the gap that it corrects, so the strength of the absorption near the edge is uncertain. Where that absorption is strong, the index is uncertain too, even at long wavelengths. In a magnet one shift for all transitions is crude, and those within an ion's own shell, which colour many such crystals, are missing. Its magnetic order, with its orbitals, has less symmetry than the given structure, and so adds to any difference between polarisations. Domains, or warmth, would average that part out.", "The remaining notes are on the crystal's structure and ground state.", "The magnetic order is undecided, since the lowest states are too close to rank with confidence.", "A distortion to a lower symmetry strains the crystal by up to 1.5% and shifts atoms by up to 0.07 Å, which is averaged out in the structure that is given.", "Without a U, the gap in r²SCAN of a compound with moments on an open d shell can be several times too narrow."]}, "run_times": {"this_property": ["HSE06 single point with band energies (20 atoms, 3×3×3 k-mesh, bands at 4 k-points, spin-polarised): 37 s on 16 vCPUs (Intel Xeon).", "r²SCAN single point with independent-particle optics (20 atoms, 192 k-points, 142 bands, k·p interpolation between the k-points, spin-polarised): 64 s on 16 vCPUs (Intel Xeon).", "r²SCAN single point with independent-particle optics (20 atoms, 192 k-points, 1 k-point for the optics, 26 empty bands, spin-polarised): 15 s on 16 vCPUs (AMD EPYC).", "Together these used 31 vCPU-minutes."]}}